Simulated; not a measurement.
{"formula": "LaSe", "space_group": "Fm-3m", "property": "relaxed structure and ground state", "method": {"name": "rev-vdW-DF2", "program": "VASP 6.6.1", "in_general": "The crystal is relaxed with density functional theory in VASP, a plane-wave PAW code, using rev-vdW-DF2, a nonlocal van der Waals functional, with spin. DFT starts from a learned potential's guess (PET-MAD or PET-OMat) where that lies near the starting structure, and from the starting structure too where the guess goes far. A few collinear magnetic orders are tried wherever a moment survives, and the relaxation keeps the starting symmetry unless such an order lowers it. All this is at 0 K, for perfectly ordered crystals, without zero-point energy, spin–orbit coupling or a Hubbard U. VASP gives the energies, forces and stresses, and our own optimiser moves the atoms and the cell, with the stress corrected for the finite cutoff."}, "structure": {"cell": {"a": 6.07}, "sites": [["La", "4a", 0, 0, 0], ["Se", "4b", 0.5, 0.5, 0.5]], "relaxed_in": "rev-vdW-DF2", "starting_structure": "a measured one from the Crystallography Open Database", "before_relaxation": {"space_group": "Fm-3m", "cell": {"a": 6.044}, "sites": [["La", "4a", 0, 0, 0], ["Se", "4b", 0.5, 0.5, 0.5]]}}, "values": {"volume_Å3_per_atom": 27.96, "density_g_per_cm3": 6.47, "formation_energy_eV_per_atom": -2.036, "band_gap_eV": 0.0, "magnetic_order": "none"}, "measured": ["Measured at an unlisted temperature: a = 6.044 Å (Inorganic Materials (USSR) 5, 217, 1969; COD 1539378). The relaxed volume is 1.3% larger."], "notes_on_the_results": {"notes": ["Relaxed LaSe: space group Fm-3m, 2 atoms in the primitive cell, 27.96 Å³ per atom, 6.47 g/cm³", "Neighbours: La has 6 Se at 3.03 Å [LaSe₆ octahedron]. Se has 6 La at 3.03 Å.", "Formation energy: −2.036 eV per atom, from double hcp La (space group P6_3/mmc) and trigonal Se (space group P3_121).", "Magnetism: no moments. No lower state came from starting with parallel spins.", "Band gap (rev-vdW-DF2): none, so it is a metal. The density of states at the Fermi level, averaged over about 0.1 eV, is 0.67 per eV per atom."]}, "run_times": {"this_calculation": ["VASP, rev-vdW-DF2 single point, 3 runs (2 atoms, light settings): from 13 s (9×9×9 k-mesh) to 26 s (9×9×9 k-mesh, spin-polarised) on 16 vCPUs, summing to 57 s.", "The learned potential PET-OMat, finite-difference Hessian to precondition DFT's relaxation, 2 runs (2 atoms): 10 s each on 4 vCPUs (AMD EPYC).", "VASP, rev-vdW-DF2 relaxation, 2 runs (2 atoms, 3 steps): 36 s (9×9×9 k-mesh) and 58 s (2,000 k-points) on 16 vCPUs (AMD EPYC).", "VASP, rev-vdW-DF2 single point with band energies (2 atoms, 9×9×9 k-mesh, bands at 72 k-points): 31 s on 16 vCPUs (AMD EPYC).", "Together these used 50 vCPU-minutes."]}}